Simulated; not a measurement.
{"formula": "C8H5CuN2O2", "space_group": "P2_1/c", "property": "relaxed structure and formation energy", "method": {"name": "r²SCAN+rVV10", "program": "dft", "known_error": "On molecular and organic crystals with hydrogen in our tests, none with a Hubbard U, it put 14 formation energies 0.1 eV per atom below their measured enthalpies, and made volumes 5% too small, on average. Its competing phases and elements may have used any of our builds. Put on one zero, their energies agreed within 0.13 meV per atom in nine of ten, but about one magnetic run in fifty ended in another state."}, "notes": ["The hull is built from a list of measured and predicted phases of these elements, in the same method. Most of those were relaxed by a learned potential and then loosely by DFT, which in a few left the potential's cell as it was.", "In our tests the cohesive energies of 22 transition metals missed by 0.4 eV per atom on average, and a compound carries its elements' errors in proportion.", "The formation energy leaves out zero-point energy, which matters with so much hydrogen, and in our tests those of compounds rich in N–H bonds lay 0.06 to 0.19 eV per atom below their measured enthalpies.", "An organic compound can lie far above the hull and still keep, since its bonds change only over high barriers.", "The groups are judged by their atoms' distances, and leave out bonds to metals.", "A label such as C1 counts that element's sites, in the structure's order.", "The formation energy is relative to fcc Cu, graphite, O₂ molecules, N₂ molecules and H₂ molecules.", "Our list of phases has no other structure of this formula, so none was compared.", "r²SCAN binds monovalent Cu in oxides too weakly against divalent Cu and the metal, by about 0.1 eV for each Cu atom in our test against measurement. So it makes Cu₂O unstable against CuO and Cu, though the real one is stable.", "r²SCAN+rVV10 puts Cu's and Ag's filled d levels too high, so such a compound's gap is typically 0.6 to 1.1 eV too narrow, and can close."], "structure": {"cell": {"a": 6.97, "b": 7.736, "c": 12.71, "beta": 101.94}, "sites": [["Cu", "4e", 0.0484, 0.0278, 0.0989], ["C", "4e", 0.1657, 0.0079, 0.3516], ["C", "4e", 0.1713, 0.7104, 0.0306], ["C", "4e", 0.2525, 0.0709, 0.4583], ["C", "4e", 0.2543, 0.5378, 0.0471], ["C", "4e", 0.3291, 0.2381, 0.4731], ["C", "4e", 0.3342, 0.0231, 0.6506], ["C", "4e", 0.4092, 0.2041, 0.0759], ["C", "4e", 0.4136, 0.1869, 0.6645], ["O", "4e", 0.1468, 0.099, 0.2685], ["O", "4e", 0.1654, 0.694, 0.6123], ["N", "4e", 0.1008, 0.7328, 0.4313], ["N", "4e", 0.1044, 0.6571, 0.8465], ["H", "4e", 0.0394, 0.7096, 0.7743], ["H", "4e", 0.3227, 0.1803, 0.9031], ["H", "4e", 0.3301, 0.5598, 0.2187], ["H", "4e", 0.4699, 0.0747, 0.0879], ["H", "4e", 0.4768, 0.232, 0.7448]], "relaxed_in": "r²SCAN+rVV10", "before_relaxation": {"source": "a measured one from the Crystallography Open Database", "space_group": "P2_1/c", "cell": {"a": 7.254, "b": 7.766, "c": 13.092, "beta": 103.24}, "sites": [["Cu", "4e", 0.0499, 0.0256, 0.1007], ["C", "4e", 0.1619, 0.0081, 0.3534], ["C", "4e", 0.1707, 0.7108, 0.0284], ["C", "4e", 0.2513, 0.069, 0.4584], ["C", "4e", 0.2537, 0.538, 0.0449], ["C", "4e", 0.3309, 0.2337, 0.4737], ["C", "4e", 0.3348, 0.0219, 0.6462], ["C", "4e", 0.4138, 0.2093, 0.0735], ["C", "4e", 0.4154, 0.1827, 0.6598], ["O", "4e", 0.1449, 0.0982, 0.2721], ["O", "4e", 0.1692, 0.6933, 0.6085], ["N", "4e", 0.0948, 0.7331, 0.4315], ["N", "4e", 0.0975, 0.6543, 0.8475], ["H", "4e", 0.04, 0.697, 0.792], ["H", "4e", 0.315, 0.196, 0.92], ["H", "4e", 0.33, 0.543, 0.197], ["H", "4e", 0.459, 0.106, 0.085], ["H", "4e", 0.463, 0.227, 0.727]]}}, "values": {"formation_energy_eV_per_atom": -0.176, "energy_above_hull_meV_per_atom": 239, "cohesive_energy_eV_per_atom": 5.33, "band_gap_eV": 0.75, "gap_is_direct": true, "least_direct_gap_eV": 0.75, "density_g_per_cm3": 2.23, "volume_Å3_per_atom": 9.31, "magnetic_order": "none", "covalent_groups_of_non_metals_per_formula_unit": {"C8H5N2O2": 1}, "dimensions_of_bonding": 2, "is_polar": false, "nearest_neighbours_Å": {"N–H": 1.02, "C–H": 1.08, "C–O": 1.25, "C–N": 1.33, "C–C": 1.38, "Cu–N": 1.89}, "neighbours": {"Cu": "1 N at 1.89 Å, 2 O at 1.89 and 2.19 Å and 1 Cu at 2.50 Å [CuNO₂, flat, with angles of 92, 96 and 171°]", "C1 and C2": "1 O at 1.25 to 1.28 Å, 1 N at 1.33 to 1.34 Å and 1 C at 1.45 Å", "C3 and C4": "3 C at 1.40 to 1.45 Å", "C5, C6, C7 and C8": "1 H at 1.08 Å and 2 C at 1.38 to 1.40 Å (C–C–C 120 to 121°)", "O1": "1 C at 1.25 Å and 1 Cu at 2.19 Å (C–O–Cu 130°)", "O2": "1 C at 1.28 Å and 1 Cu at 1.89 Å (C–O–Cu 122°)", "N1": "1 C at 1.33 Å, 1 N at 1.38 Å (C–N–N 118°) and 1 Cu at 1.89 Å", "N2": "1 H at 1.02 Å, 1 C at 1.34 Å and 1 N at 1.38 Å (C–N–N 127°)", "H1": "1 N at 1.02 Å, facing 1 O at 1.97 Å (N–H···O 134°)", "H2, H3, H4 and H5": "1 C at 1.08 Å"}, "lowest_mixture_of_other_formulas": [{"formula": "C", "share_of_atoms": 0.396}, {"formula": "NH4CH2O2N", "space_group": "Ibam", "share_of_atoms": 0.382, "formation_energy_eV_per_atom": -0.731, "structure_is_from": "the Materials Project"}, {"formula": "NH4HCO3", "space_group": "Pccn", "share_of_atoms": 0.139, "formation_energy_eV_per_atom": -0.965, "structure_is_from": "the Materials Project"}, {"formula": "Cu", "share_of_atoms": 0.056}, {"formula": "N2", "space_group": "P4_2/mnm", "share_of_atoms": 0.028, "formation_energy_eV_per_atom": -0.047, "structure_is_from": "the Materials Project"}], "energy_above_that_mixture_meV_per_atom": 239}, "measured": ["Measured at an unlisted temperature: a = 7.254 Å, b = 7.766 Å, c = 13.092 Å and β = 103.24° (Yu et al., Dalton Transactions, 2009; COD 7002416). The relaxed volume is 6.6% smaller. In the measured cell, the relaxed fractional coordinates put every atom but H within 0.08 Å of its measured place, and every H within 0.32 Å. A measured place of H is often rough, above all where it was found with X-rays, which hardly see H and put it too near the atom that it is bonded to."], "notes_on_the_results": {"notes": ["DFT reaches this structure both by itself and after a learned potential has taken the relaxation's first steps. No distortion of lower symmetry was looked for, except any that an order of spins or orbitals brings, so the crystal may be unstable against one.", "Its volume ends 7% smaller than in the measured structure from which it began. The calculation leaves out thermal and zero-point expansion.", "The strongest bonds, judged by their lengths, form layers, and the shortest contact between those is H–H at 2.09 Å. Between atoms other than H it is C–C at 3.34 Å.", "No moments survive from a start with parallel spins.", "The band gap is direct, at Γ."]}, "run_times": {"relaxation_and_ground_state": ["The learned potential PET-MAD, first guess at the structure, which DFT may not use (72 atoms): 38 s on 4 vCPUs (AMD EPYC).", "r²SCAN+rVV10 single point, 4 runs (72 atoms): from 19 s (12 k-points, spin-polarised) to 32 s (96 k-points) on 16 vCPUs (AMD EPYC), summing to 1.7 min.", "r²SCAN+rVV10 relaxation, 5 runs (72 atoms): from 19 s (30 k-points, 3 steps) to 48 s (24 k-points, 11 steps) on 16 vCPUs (AMD EPYC), summing to 2.4 min.", "r²SCAN+rVV10 single point with band energies, 2 runs (72 atoms, 36 k-points): 21 s (bands at 6 k-points) and 58 s (bands at 96 k-points) on 16 vCPUs (AMD EPYC).", "Together these used 89 vCPU-minutes."]}}